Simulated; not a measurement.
{"formula": "Zr2Pd3Ga4", "space_group": "Cmce", "property": "orbital make-up of the electronic states", "method": {"name": "r²SCAN, with Löwdin's projections of the states", "program": "our DFT code", "known_error": "In our tests on 61 crystals, our DFT code and VASP agreed within 0.05 eV on a centre and 1 point on a share nine times in ten, but another choice of orbitals often changes a share by 10 to 60% of itself, and typically moves a centre by 0.1 eV, or by 0.3 for an early metal's d and 0.7 for a metal's p."}, "notes": ["Our DFT code projects the states on free atoms' orbitals, made orthogonal by Löwdin's method, and our own script averages over energy, so counts and shares are approximate.", "A shell's centre is the mean energy of the middle 80% of its filled states, over all its element's atoms, and its marks are the means around their 10% and 90% points. Its count includes its share of the bonds, so a formally empty shell has one too.", "Energies are from the Fermi level, and states are counted down to −12 eV, or −17 for Zr 4d, Ga 4s and Ga 4p. A shell may have gaps between its marks, so its centre is a mean and needn't be a level. Weight in a distant band can pull a mark far out, and the centre too.", "Densities of states are of both spins, and are converged to about 5%, except beside narrow peaks and in dips. Those at the Fermi level are averaged over about 0.1 eV, so beside a steep edge they take in its tail.", "The rest of the states lies in shells that aren't named, such as most elements' outer s, or in no orbital, as between the atoms. Most metals' empty p shells aren't projected on, so their neighbours' counts and shares take in part of that weight."], "structure": {"cell": {"a": 5.54, "b": 14.785, "c": 7.299}, "sites": [["Zr", "8f", 0, 0.1002, 0.4007], ["Pd", "4a", 0, 0, 0], ["Pd", "8e", 0.25, 0.2652, 0.25], ["Ga", "8e", 0.25, 0.4373, 0.25], ["Ga", "8f", 0, 0.1742, 0.0235]], "relaxed_in": "r²SCAN", "starting_structure": "a calculated one from the Alexandria database"}, "values": {"filled_shells": {"Zr 4d": {"electrons_per_atom": 3.0, "centre_eV": -1.88, "lower_mark_eV": -5.7, "upper_mark_eV": -0.2}, "Pd 4d": {"electrons_per_atom": 9.2, "centre_eV": -3.78, "lower_mark_eV": -5.4, "upper_mark_eV": -2.1}, "Ga 4s": {"electrons_per_atom": 1.1, "centre_eV": -6.86, "lower_mark_eV": -9.4, "upper_mark_eV": -2.0}, "Ga 4p": {"electrons_per_atom": 2.2, "centre_eV": -3.29, "lower_mark_eV": -7.3, "upper_mark_eV": -0.6}}, "states_at_the_fermi_level_per_eV_per_atom": 0.58, "mean_states_per_eV_per_atom_in_ranges_from_the_fermi_level": {"−1.5 to 0 eV": 0.58, "−0.3 to 0 eV": 0.57, "0 to 0.3 eV": 0.53, "0 to 1.5 eV": 0.43}, "shares_at_the_fermi_level_percent": {"Zr 4d": 49, "Ga 4p": 27, "Pd 4d": 17, "Ga 4s": 3, "the rest": 5}, "states_at_the_fermi_level_per_eV_per_atom_of_its_element": {"Zr 4d": 1.28, "Pd 4d": 0.3, "Ga 4s": 0.037, "Ga 4p": 0.35}}, "ground_state": {"method": "r²SCAN", "program": "our DFT code", "energy_above_hull_meV_per_atom": 37, "magnetic_order": "none"}, "notes_on_the_results": {"notes": ["Within 1.5 eV of the Fermi level the density of states, per eV and atom and averaged over about 0.1 eV, is highest (0.71) at −0.80 eV. Within 1.5 eV of the Fermi level it is lowest (0.28) at the upper end of that range."]}, "run_times": {"this_property": ["Our DFT code, r²SCAN single point with density of states (18 atoms, 245 k-points, 1,521-point k-mesh for the density of states): 93 s on 16 vCPUs (Intel Xeon)."]}}